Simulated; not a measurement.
{"property": "binding energies and charge levels of a defect pair", "host": "crystalline InGaZnO₄, with Ga and Zn ordered in rows", "formula": "InGaZnO4", "space_group": "P2/m", "defect": "W on a site of In next to a vacancy of In", "symbol": "W_In–v_In", "method": "The defects' values and the gaps are calculated by DFT, and not measured. The main ones are the hybrid HSE06's, with PBE0's and r²SCAN's beside them where those were obtained. The program is the DFT code, a plane-wave PAW code, at 420 eV, with one mean-value k-point in each supercell. In every functional the cell is held at r²SCAN's lattice, and the host's sites and the distances between them are r²SCAN's. At each charge r²SCAN relaxed many starts in the small cell (sites, bonds made or broken, spins and random moves), and the best of those in the main cell. HSE06 then relaxed the best few at the charges that might be stable, with further starts where a carrier might settle on one atom. PBE0, whose gap is wider, relaxed HSE06's lowest states again. Charged cells have Kumagai and Oba's correction (Phys. Rev. B 89, 195205), by our own code, with the static permittivity. Band edges are the perfect crystal's in the same functional, a hybrid's from a coarse mesh plus r²SCAN's change to a fine one, and they aren't shifted to the measured gap. As a check of the size, r²SCAN's lowest structures were relaxed again in the large cell. There is no spin–orbit coupling, dispersion term or vibrational energy. Each run's spin is collinear and fixed. Open shells with no net spin were tried only on dangling bonds in a covalent crystal, or where some moments had turned over by themselves. Holes on separate anions were mostly tried only with parallel spins, so their net spin is undecided.", "known_error": "Against 60 measured levels of pairs, most of them in Si and none a deep one in an oxide, this method's HSE06 missed by 0.09 eV on average and by at most 0.42, so close levels or spins may be in the wrong order, and 14 of the 60 came out metastable or at or beyond a band's edge. Against 18 measured binding energies HSE06 missed by 0.21 eV on average and by at most 0.74, nearly always binding too strongly. Other functionals' values weren't checked against measurements. Levels in wide-gap oxides and nitrides are probably less sure, since they move with the share of exact exchange. The large cell moved about 95% of r²SCAN's levels and bindings by 0.09 eV or less, though it tends to move a layered host's further. Searching 61 defects again, with three times the random moves, found a lower state in HSE06 for 5 of them, by 0.2 to 0.5 eV, and at 7 of 183 stable charges.", "definitions": "The two parts are nearest neighbours of their kinds of site, and an interstitial lies beside its partner or on an atom beside it. A binding energy is the separate parts' energy less the pair's, so it's positive where they attract. At a fixed charge the parts share it in the cheapest way that their counted states allow, which may leave a hole (h⁺) or an electron (e⁻) to the crystal. At a given Fermi level each has its own stable charge, and electrons come and go at that level. A neutral defect is the lowest of its neutral state and its charged ones with their carriers given to the crystal, at the band's edge or self-trapped. Each charge has the lowest sites, shape and spin that were found for it, so a level may join states on unlike sites. Levels are thermodynamic. Stable charges, structures and unlabelled values are HSE06's. A level at or just beyond an edge is of a localised state, and may lie inside the real gap, above all where HSE06's is too narrow. Another functional's values are for the same charges, from its own valence band, and may lie outside its own gap. They're left out where no such state was obtained in it, or its lowest isn't counted. A state isn't counted if a carrier has over 30% of its weight spread on the far half of the atoms, so shallow, hydrogen-like levels are missing, and such a donor or acceptor shows as charged across the gap. Nor is one in which the host breaks down at an extreme charge, by joining its anions with more holes than the parts bring or by further atoms leaving their sites, though most that have a milder charge's shape do count, as do most pairs with v_O at +2. Such states weren't searched in full. A state's energy is its cell's less the perfect cell's, with its electrons exchanged at the valence band's top and no reservoir for its atoms. Its nearest atoms are in Å from its middle. An atom's moment is the spin in its share of the cell, which can be a neighbour's dangling bond's. A small v is a vacancy.", "notes_with_values_in_HSE06_unless_they_name_another_method": ["Some of these results are doubtful; see the notes after them."], "band_gap_eV": {"HSE06": 2.98, "PBE0": 3.68, "r2SCAN": 1.78}, "binding_energies": {"at_fixed_charge": [{"reaction": "W_In(+3) + v_In(-1) → W_In–v_In(+2)", "binding_eV": {"HSE06": 2.14, "PBE0": 2.14, "r2SCAN": 2.4}}, {"reaction": "W_In(+3) + v_In(-2) → W_In–v_In(+1)", "binding_eV": {"HSE06": 3.11, "PBE0": 3.12, "r2SCAN": 3.13, "r2SCAN_in_the_large_cell": 3.15}}, {"reaction": "W_In(+3) + v_In(-3) → W_In–v_In(0)", "binding_eV": {"HSE06": 3.73, "PBE0": 3.73, "r2SCAN": 3.75, "r2SCAN_in_the_large_cell": 3.72}}, {"reaction": "W_In(+2) + v_In(-3) → W_In–v_In(-1)", "binding_eV": {"HSE06": 2.85, "PBE0": 2.85, "r2SCAN": 2.84, "r2SCAN_in_the_large_cell": 2.76}}], "by_fermi_level_in_HSE06": [{"fermi_level": "the valence band's top", "reaction": "W_In(+3) + v_In(0) + e⁻ → W_In–v_In(+2)", "doubt": "Undecided, since in HSE06 it would move by -0.6 eV with the rearranged states that aren't counted.", "binding_eV": {"HSE06": 0.65}}, {"fermi_level": "mid-gap", "reaction": "W_In(+3) + v_In(-3) → W_In–v_In(0)", "binding_eV": {"HSE06": 3.73}}, {"fermi_level": "the conduction band's bottom", "reaction": "W_In(+1) + v_In(-3) → W_In–v_In(-1) + e⁻", "binding_eV": {"HSE06": 2.46}}], "between_neutral_defects_in_HSE06": {"binding_eV": {"HSE06": 7.13}, "with_their_carriers_in_the_crystal": ["W_In(+1)"]}}, "stable_charges_in_HSE06": [2, 1, 0, -1], "charge_transition_levels": [{"transition": "(+2/+1)", "above_valence_band_eV": {"HSE06": 0.3, "PBE0": 0.68, "r2SCAN": -0.31}, "below_conduction_band_in_HSE06_eV": 2.68}, {"transition": "(+1/0)", "above_valence_band_eV": {"HSE06": 0.83, "PBE0": 1.22, "r2SCAN": 0.09, "r2SCAN_in_the_large_cell": 0.15}, "below_conduction_band_in_HSE06_eV": 2.15}, {"transition": "(0/-1)", "above_valence_band_eV": {"HSE06": 2.91, "PBE0": 3.29, "r2SCAN": 2.13, "r2SCAN_in_the_large_cell": 2.1}, "below_conduction_band_in_HSE06_eV": 0.07}], "parts_alone": {"W_In": {"stable_charges_in_HSE06": [3, 2, 1], "charge_transition_levels": [{"transition": "(+3/+2)", "above_valence_band_eV": {"HSE06": 2.03, "PBE0": 2.41, "r2SCAN": 1.22, "r2SCAN_in_the_large_cell": 1.14}, "below_conduction_band_in_HSE06_eV": 0.95}, {"transition": "(+2/+1)", "above_valence_band_eV": {"HSE06": 2.59, "PBE0": 2.97, "r2SCAN": 1.79, "r2SCAN_in_the_large_cell": 1.79}, "below_conduction_band_in_HSE06_eV": 0.39}]}, "v_In": {"stable_charges_in_HSE06": [0, -2, -3], "charge_transition_levels": [{"transition": "(0/-2)", "above_valence_band_eV": {"HSE06": 1.38, "PBE0": 1.76, "r2SCAN": 0.25, "r2SCAN_in_the_large_cell": 0.26}, "below_conduction_band_in_HSE06_eV": 1.6}, {"transition": "(-2/-3)", "above_valence_band_eV": {"HSE06": 1.45, "PBE0": 1.84, "r2SCAN": 0.7, "r2SCAN_in_the_large_cell": 0.71}, "below_conduction_band_in_HSE06_eV": 1.53}], "levels_of_metastable_charges_between": [{"transition": "(0/-1)", "above_valence_band_eV": {"HSE06": 1.49, "PBE0": 1.86, "r2SCAN": 0.08, "r2SCAN_in_the_large_cell": 0.11}, "below_conduction_band_in_HSE06_eV": 1.49}, {"transition": "(-1/-2)", "above_valence_band_eV": {"HSE06": 1.27, "PBE0": 1.66, "r2SCAN": 0.43, "r2SCAN_in_the_large_cell": 0.41}, "below_conduction_band_in_HSE06_eV": 1.71}]}}, "states": [{"method": "HSE06", "charge": 2, "stable_for_fermi_levels_eV": [0.0, 0.3], "net_spin_μB": 2, "structure": "One W lies on a 6-fold site of In, with 6 O at 1.80 to 2.07 Å. A 6-fold site of In is empty, 3.22 Å from the W. Its largest moments, in μB, are 0.92 on O and 0.90 on O.", "energy_eV": {"HSE06": 819.213}, "of_which_Kumagai_Oba_correction_eV": 0.169, "nearest_atoms": ["W 0.80 -1.40 -0.01", "O -0.54 -0.85 1.07", "O 1.02 0.06 -1.05", "O -0.51 -2.29 -1.12", "O 2.26 -0.68 1.12", "O 2.37 -2.35 -0.95", "O 0.86 -3.22 0.96", "O -2.58 2.40 1.11", "O -2.58 0.34 -1.08", "O 1.00 2.41 1.10", "O -0.81 3.47 -1.09"], "next_state_found": {"method": "HSE06", "higher_by_eV": {"HSE06": 0.1}, "net_spin_μB": 2, "structure": "One W lies on a 6-fold site of In, with 6 O at 1.80 to 2.18 Å. A 6-fold site of In is empty, 3.19 Å from the W. Its largest moments, in μB, are 0.93 on O and 0.92 on O."}}, {"method": "HSE06", "charge": 1, "stable_for_fermi_levels_eV": [0.3, 0.83], "net_spin_μB": 1, "structure": "One W lies on a 6-fold site of In, with 6 O at 1.80 to 2.17 Å. A 6-fold site of In is empty, 3.20 Å from the W. Its largest moments, in μB, are 0.93 on O.", "energy_eV": {"HSE06": 819.511}, "of_which_Kumagai_Oba_correction_eV": -0.025, "nearest_atoms": ["W -1.60 0.00 0.02", "O -0.46 0.80 1.16", "O -0.46 -0.86 -1.08", "O -1.81 -1.65 0.99", "O -1.70 1.64 -1.02", "O -3.25 0.81 0.92", "O -3.24 -0.87 -1.11", "O 1.60 2.07 -1.16", "O 1.52 -2.08 1.11", "O 3.41 1.04 1.12", "O 3.45 -1.02 -1.22"], "next_state_found": {"method": "HSE06", "higher_by_eV": {"HSE06": 0.06}, "net_spin_μB": 1, "structure": "One W lies on a 6-fold site of In, with 6 O at 1.80 to 2.07 Å. A 6-fold site of In is empty, 3.21 Å from the W. Its largest moments, in μB, are 0.90 on O."}}, {"method": "HSE06", "charge": 0, "stable_for_fermi_levels_eV": [0.83, 2.91], "net_spin_μB": 0, "structure": "One W lies on a 6-fold site of In, with 6 O at 1.80 to 2.18 Å. A 6-fold site of In is empty, 3.20 Å from the W.", "energy_eV": {"HSE06": 820.343}, "of_which_Kumagai_Oba_correction_eV": 0, "nearest_atoms": ["W -1.60 0.00 0.02", "O -0.47 0.80 1.16", "O -0.46 -0.85 -1.09", "O -1.81 -1.64 0.99", "O -1.71 1.64 -1.02", "O -3.24 0.80 0.91", "O -3.25 -0.87 -1.11", "O 1.52 -2.09 1.11", "O 3.46 1.07 1.08", "O 1.59 2.11 -1.20", "O 3.48 -1.05 -1.26"], "next_state_found": {"method": "HSE06", "higher_by_eV": {"HSE06": 0.06}, "net_spin_μB": 0, "structure": "One W lies on a 6-fold site of In, with 6 O at 1.80 to 2.07 Å. A 6-fold site of In is empty, 3.21 Å from the W."}}, {"method": "HSE06", "charge": -1, "stable_for_fermi_levels_eV": [2.91, 2.98], "net_spin_μB": 1, "structure": "One W lies on a 6-fold site of In, with 6 O at 1.80 to 2.16 Å. A 6-fold site of In is empty, 3.25 Å from the W. Its largest moments, in μB, are 0.75 on W.", "energy_eV": {"HSE06": 823.255}, "of_which_Kumagai_Oba_correction_eV": 0.27, "nearest_atoms": ["W -1.62 -0.01 0.00", "O -0.44 -0.86 -1.06", "O -0.43 0.97 1.16", "O -1.76 -1.76 1.01", "O -3.24 0.80 0.93", "O -1.65 1.77 -0.99", "O -3.26 -0.90 -1.09", "O 1.55 -2.09 1.16", "O 3.49 1.08 1.10", "O 1.64 2.15 -1.19", "O 3.50 -1.05 -1.23"], "next_state_found": {"method": "HSE06", "higher_by_eV": {"HSE06": 0.08}, "net_spin_μB": 1, "structure": "One W lies on a 6-fold site of In, with 6 O at 1.81 to 2.11 Å. A 6-fold site of In is empty, 3.23 Å from the W. Its largest moments, in μB, are 0.74 on W."}}], "search": {"charges_tried": [-2, -1, 0, 1, 2, 3], "r2SCAN_relaxations_in_the_small_cell": 355, "r2SCAN_relaxations_in_the_main_cell": 32, "HSE06_relaxations": 14}, "host_crystal": {"lattice": "relaxed in r²SCAN", "primitive_cell_Å": ["6.6339 0.0247 0.0277", "-1.6478 2.8541 0.0000", "1.6985 0.9806 8.6079"], "atoms_Å": ["Ga 1.6543 2.8578 0.0470", "In 1.6927 2.8800 5.5759", "Ga 0.0327 1.9216 2.4968", "O 1.6350 2.8467 2.2002", "O 0.0520 1.9327 0.3436", "O 6.6606 1.9428 4.4664", "O 5.0066 0.9878 6.7130", "Zn 1.6929 0.9774 8.5639", "In 5.0097 2.8923 5.5897", "Zn 3.3403 1.9285 2.5878", "O 5.0529 2.9173 2.3209", "O 3.2680 1.8868 0.2505", "O 3.3670 1.9440 4.5695", "O 1.6662 0.9620 6.5822"], "static_permittivity_in_r2SCAN_xx_yy_zz": [9.2, 9.1, 17.2], "supercells": {"small": {"atoms": 84, "nearest_image_Å": 9.9}, "main": {"atoms": 168, "nearest_image_Å": 13.2, "matrix": [[-2, -3, 1], [0, 3, -1], [-1, -3, -1]], "k_point": [0.147, 0.187, -0.292]}, "large": {"atoms": 336, "nearest_image_Å": 17.3}}}, "notes_on_the_results": {"notes_with_values_in_HSE06_unless_they_name_another_method": ["W_In(+3) fits a point charge poorly, so its correction may be off by 0.2 eV, by a rough estimate.", "v_In(0) has more of the host's atoms off their sites than at -3, so its further carriers may be held by the rearranged host as much as by the defect.", "v_In(+1) has a state in which atoms of the host have joined or left their sites to take the further holes, which isn't counted. It would lie under the less positive charges for a Fermi level below 0.60 eV."]}, "run_times": ["search of many r²SCAN relaxations, four at a time, in the small cell, 10 runs (83 to 84 atoms): 1,062 to 4,199 s each on 16 vCPUs (AMD EPYC).", "r²SCAN relaxation, in the main cell, 33 runs: 80 to 442 s each on 8 vCPUs (AMD EPYC).", "HSE06 band edges, in the primitive cell (14 atoms): 20 s on 32 vCPUs (AMD EPYC).", "r²SCAN band edges, in the primitive cell, 2 runs (14 atoms): 8 to 75 s each on 32 vCPUs (AMD EPYC).", "HSE06 relaxation, in the main cell, 15 runs: 7 to 34 s each on one H100.", "r²SCAN relaxation, in the large cell: 64 s on 32 vCPUs (AMD EPYC).", "r²SCAN relaxation, in the large cell, 4 runs: 7 to 13 s each on one H100.", "PBE0 relaxation, in the main cell, 5 runs: 7 to 18 s each on one H100.", "PBE0 band edges, in the primitive cell (14 atoms): 19 s on 32 vCPUs (AMD EPYC)."]}